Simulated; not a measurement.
{"property": "hyperfine couplings of a paramagnetic defect, as ESR and ENDOR would see them", "host": "β-Ga₂O₃", "formula": "Ga2O3", "defect": "Li on a site of Ga", "symbol": "Li_Ga", "charge": -1, "spin_S": "1/2", "lies_on": "site 1 of Ga's 2 kinds (4 O at a mean 1.84 Å in the crystal)", "method": "Every coupling is calculated by DFT, and not measured, in the plane-wave PAW program VASP 6.6.1 (a patched build), with the tensors as in Szász, Hornos, Marsman and Gali (Phys. Rev. B 88, 075202). Each is under its method's name: the screened hybrid HSE06; DD-PBE0, an unscreened hybrid with a share of 1/ε∞ = 0.265 of exact exchange (with ε∞ from r²SCAN in our DFT code); the meta-GGA r²SCAN; or the GGA PBEsol. With less exact exchange a trapped carrier tends to spread further. The cell has 170 sites, on r²SCAN's lattice from our DFT code, with the Γ point alone, a cutoff of 435 eV and the PAW files Ga_d_GW, Li_sv_GW and O. The starting structure and the spin came from an earlier search over sites, shapes and spins, in r²SCAN and HSE06 in our DFT code. HSE06 relaxed it at that spin, aiming at forces under 0.05 eV/Å. Each method was then made self-consistent at that one structure and spin, from HSE06's orbitals. The contact term includes VASP's perturbative term for the core's polarisation at O, which VASP finds with a GGA's potential in every method. It leaves out the frozen core's polarisation at Ga. The calculation is scalar-relativistic, with no spin–orbit coupling, and so has no g shift and no orbital term. It has no vibrations either. Nuclear spins, moments and abundances are from EasySpin's table, after Stone (IAEA INDC(NDS)-0658 and 0650).", "lab_check": "For nuclei other than transition-metal guests' own, the method passed its check against 73 measured couplings of 45 centres: HSE06's median error in a coupling's size was 7%, with 65 within 30%. DD-PBE0's was 7%, r²SCAN's 10% and PBEsol's 19%. HSE06's median error in 16 measured quadrupole couplings' sizes was 8%, and 58 of 71 centres had the point group of their source's model. Signs weren't checked, and many of the measured values were read from abstracts or from others' tables. Another 8 measured centres have no finished calculation.", "known_error": "In tests in HSE06 on a few centres, the largest coupling of the atom with the most spin changed by up to 7% in a cell twice as large (5 centres, in SiC, AlN, Si₃N₄ and HfO₂), by up to 3% with a higher cutoff and finer grids (9 centres), and by under 1% when relaxed further (10). In the first two of those tests, weaker couplings changed by up to 11% and 6%. All of those were at the Γ point. For five more centres in smaller cells of InGaZnO₄, In₂O₃ and ZnO, three of them at a mean-value point, the higher cutoff and finer grids changed none by over 4%. In narrower gaps the spin reaches further, and the errors are larger: for Se⁺ in Si, in PBEsol, 512 sites on a mesh changed the nearest Si's coupling by about 20%, and a weaker one by over a factor of two. Each PAW file was tested on a few small radicals or free ions, against all-electron X2C in PySCF in the same functional, with the coupling's operator by our own code. Each isotope below has VASP's error in a for the worst test with s-like spin, and for the worst with pure p or d spin, whose a comes from polarisation alone, where there was such a test. Those errors are percentages of the all-electron HSE06 value, and a positive one lies on the side away from zero. With p or d spin, much of r²SCAN's and PBEsol's difference from HSE06 in a is this error in the core's treatment, so b and the atoms' spins compare the functionals more fairly. The field gradients weren't tested in that way. Quadrupole couplings of B, Zn, Ga, Ge and In may be somewhat off. Searching 61 defects again, with three times the random moves, found a lower state at 7 of their 183 stable charges (4%).", "definitions": "Couplings are for H = S·A·I, with the state's whole spin S, and include the sign of the isotope's magnetic moment. The isotropic part a is the contact term. The axial part b is half of the dipolar principal value of largest size, so an axial tensor has a + 2b along its axis and a − b across it. At g = 2, 28.0 MHz splits a line by 1 mT. Vzz is the electric field gradient's principal value of largest size, and η is |Vxx − Vyy|/|Vzz|. In the methods other than HSE06, b and Vzz are from the principal values whose axes lie nearest to HSE06's. An atom's spin is the net spin, in electrons, of all the space that is nearer to it than to any other atom, so a vacancy's is shared among its neighbours. The parts by angular momentum are those within its PAW sphere, which misses much of a diffuse orbital and can take in some of a neighbour's. Places are in Å from the defect's middle. They and the axes are in the Cartesian frame of the primitive cell below. A small v is a vacancy.", "notes": ["The quadrupole coupling of Li may be somewhat too large. "], "structure_in_HSE06": {"in_words": "One Li lies on a 4-fold site of Ga, with 4 O at 1.83 to 2.03 Å.", "atoms_as_element_x_y_z_spin": ["Li 0.00 0.00 0.00 0.00", "O 1.02 1.52 0.08 0.02", "O 1.02 -1.52 0.08 0.02", "O -1.45 0.00 1.20 0.00", "O -0.42 0.00 -1.98 0.92"]}, "spin_on_all_atoms_by_element": {"HSE06": {"Ga": -0.02, "Li": 0.0, "O": 1.02}, "DD-PBE0": {"Ga": -0.02, "Li": 0.0, "O": 1.02}, "r²SCAN": {"Ga": -0.02, "Li": 0.0, "O": 1.02}, "PBEsol": {"Ga": -0.01, "Li": 0.0, "O": 1.02}}, "isotopes": {"⁷Li": {"I": "3/2", "γ/2π_MHz/T": 16.548, "Q_barn": -0.04, "natural_abundance_percent": 92.41, "tests_on_radicals": {"with s-like spin": {"all_electron_a_in_HSE06_MHz": 385, "VASP's_error_percent": {"HSE06": -5, "r²SCAN": -7, "PBEsol": -4}}}}, "¹⁷O": {"I": "5/2", "γ/2π_MHz/T": -5.774, "Q_barn": -0.0256, "natural_abundance_percent": 0.038, "tests_on_radicals": {"with s-like spin": {"all_electron_a_in_HSE06_MHz": -275, "VASP's_error_percent": {"HSE06": 3, "r²SCAN": 15, "PBEsol": 6}}, "with pure p spin": {"all_electron_a_in_HSE06_MHz": -58.8, "VASP's_error_percent": {"HSE06": 5, "r²SCAN": 69, "PBEsol": 19}}, "VASP's_error_in_b_in_HSE06_percent": 2}}, "⁶⁹Ga": {"I": "3/2", "γ/2π_MHz/T": 10.248, "Q_barn": 0.171, "natural_abundance_percent": 60.108, "tests_on_radicals": {"with s-like spin": {"all_electron_a_in_HSE06_MHz": 1783, "VASP's_error_percent": {"HSE06": -1, "r²SCAN": -3, "PBEsol": 0}}, "with pure p spin": {"all_electron_a_in_HSE06_MHz": -310, "VASP's_error_percent": {"HSE06": 22, "r²SCAN": 31, "PBEsol": 5}}, "VASP's_error_in_b_in_HSE06_percent": -2}}}, "about_the_shells": "No symmetry was imposed on the runs. The approximate point group has those of the crystal's operations that keep the nearby atoms within 0.07 Å (0.2 Å in a flexible network, if its bonds match), and the main spins and their couplings within 15%, in HSE06 or on a mesh if one was run. Spins and tensors are averaged over it, since the supercell and its k-point often have less symmetry than the defect. Where they split like nuclei by more than that, the group found is too low. A shell is the nuclei of one element that lie about as far from the defect's middle and whose principal values match within about 5% of the largest, by symmetry or by chance. Its values are their mean, and its place, neighbours and axis are those of one of them. Only the defect's own atoms, those with the most spin and the most strongly coupled are given, and none that lies nearly as close to the defect's image in the next cell. The values are for one frozen structure, whose spin can be gathered on fewer atoms than ESR finds. A real centre that hops or tunnels between like distortions shows their average, and one on another of the host's sites may differ.", "approximate_point_group": "Cs", "shells": [{"nucleus": "⁷Li", "count": 1, "role": "the defect's own", "place_Å": "0.00 0.00 0.00", "from_the_nearest_atom_with_the_most_spin_Å": 2.03, "neighbours": "4 O at 1.83 to 2.03 Å", "spin_on_each_atom": {"HSE06": -0.001, "DD-PBE0": -0.001, "r²SCAN": -0.003, "PBEsol": -0.003}, "spin_in_its_sphere_in_HSE06": {"p": -0.001}, "isotropic_a_MHz": {"HSE06": -2.62, "DD-PBE0": -2.56, "PBEsol": -2.97}, "axial_b_MHz": {"HSE06": 2.97, "DD-PBE0": 3.0, "r²SCAN": 2.54, "PBEsol": 1.73}, "principal_values_in_HSE06_MHz": [-5.68, -5.49, 3.32], "axis_of_b_in_HSE06": "0.13 0.00 0.99", "quadrupole_coupling_eQVzz/h_MHz": {"HSE06": -0.17, "DD-PBE0": -0.17, "r²SCAN": -0.15, "PBEsol": -0.11}}, {"nucleus": "¹⁷O", "count": 1, "role": "the one with the most spin in HSE06", "place_Å": "-0.42 0.00 -1.98", "neighbours": "2 Ga at 2.01 Å and 1 Li at 2.03 Å", "spin_on_each_atom": {"HSE06": 0.915, "DD-PBE0": 0.922, "r²SCAN": 0.823, "PBEsol": 0.625}, "spin_in_its_sphere_in_HSE06": {"s": 0.013, "p": 0.719}, "isotropic_a_MHz": {"HSE06": -47.5, "DD-PBE0": -48.8, "r²SCAN": -96.0, "PBEsol": -22.2}, "core's_part_of_a_in_HSE06_MHz": 114, "axial_b_MHz": {"HSE06": -134, "DD-PBE0": -135, "r²SCAN": -122, "PBEsol": -90.3}, "principal_values_in_HSE06_MHz": [-315, 87.6, 85.1], "axis_of_b_in_HSE06": "0.98 0.00 0.19", "quadrupole_coupling_eQVzz/h_MHz": {"HSE06": -14.6, "DD-PBE0": -14.8, "r²SCAN": -12.7, "PBEsol": -8.11}, "η_in_HSE06": 0.24}, {"nucleus": "⁶⁹Ga", "count": 2, "place_Å": "-0.12 -1.57 -3.19", "from_the_nearest_atom_with_the_most_spin_Å": 2.01, "neighbours": "6 O at 1.93 to 2.10 Å", "spin_on_each_atom": {"HSE06": -0.007, "DD-PBE0": -0.007, "r²SCAN": -0.007, "PBEsol": -0.005}, "spin_in_its_sphere_in_HSE06": {"s": -0.004, "p": -0.007}, "isotropic_a_MHz": {"HSE06": -67.5, "DD-PBE0": -67.0, "r²SCAN": -68.3, "PBEsol": -67.7}, "axial_b_MHz": {"HSE06": -0.91, "DD-PBE0": -0.93, "r²SCAN": -1.11, "PBEsol": -0.73}, "principal_values_in_HSE06_MHz": [-69.3, -66.7, -66.5], "axis_of_b_in_HSE06": "-0.24 0.76 0.60", "quadrupole_coupling_eQVzz/h_MHz": {"HSE06": 13.0, "DD-PBE0": 13.1, "r²SCAN": 11.7, "PBEsol": 10.9}, "η_in_HSE06": 0.3}, {"nucleus": "¹⁷O", "count": 2, "place_Å": "1.02 -1.52 0.08", "from_the_nearest_atom_with_the_most_spin_Å": 2.94, "neighbours": "2 Ga at 1.78 to 1.84 Å and 1 Li at 1.83 Å", "spin_on_each_atom": {"HSE06": 0.018, "DD-PBE0": 0.016, "r²SCAN": 0.05, "PBEsol": 0.112}, "spin_in_its_sphere_in_HSE06": {"s": 0.001, "p": 0.016}, "isotropic_a_MHz": {"HSE06": -3.06, "DD-PBE0": -3.01, "r²SCAN": -7.09, "PBEsol": -5.7}, "core's_part_of_a_in_HSE06_MHz": 2.62, "axial_b_MHz": {"HSE06": -3.38, "DD-PBE0": -3.09, "r²SCAN": -8.22, "PBEsol": -16.8}, "principal_values_in_HSE06_MHz": [-9.82, 0.36, 0.29], "axis_of_b_in_HSE06": "0.21 -0.49 0.85", "quadrupole_coupling_eQVzz/h_MHz": {"HSE06": -5.82, "DD-PBE0": -5.83, "r²SCAN": -5.4, "PBEsol": -4.87}, "η_in_HSE06": 0.66}, {"nucleus": "⁶⁹Ga", "count": 1, "place_Å": "1.37 0.00 -5.86", "from_the_nearest_atom_with_the_most_spin_Å": 4.27, "neighbours": "4 O at 1.83 to 1.86 Å", "spin_on_each_atom": {"HSE06": -0.001, "DD-PBE0": 0.0, "r²SCAN": -0.001, "PBEsol": -0.001}, "isotropic_a_MHz": {"HSE06": -3.64, "DD-PBE0": -3.57, "r²SCAN": -4.73, "PBEsol": -5.31}, "axial_b_MHz": {"HSE06": 0.23, "DD-PBE0": 0.23, "r²SCAN": 0.23, "PBEsol": 0.21}, "principal_values_in_HSE06_MHz": [-4.03, -3.7, -3.18], "axis_of_b_in_HSE06": "-0.05 0.00 1.00", "quadrupole_coupling_eQVzz/h_MHz": {"HSE06": 15.7, "DD-PBE0": 15.8, "r²SCAN": 15.1, "PBEsol": 14.8}, "η_in_HSE06": 0.76}, {"nucleus": "⁶⁹Ga", "count": 2, "place_Å": "2.83 -1.51 0.38", "from_the_nearest_atom_with_the_most_spin_Å": 4.3, "neighbours": "6 O at 1.84 to 2.13 Å", "spin_on_each_atom": {"HSE06": 0.0, "DD-PBE0": 0.0, "r²SCAN": 0.0, "PBEsol": 0.0}, "isotropic_a_MHz": {"HSE06": -3.25, "DD-PBE0": -3.03, "r²SCAN": -8.48, "PBEsol": -14.8}, "axial_b_MHz": {"HSE06": 0.22, "DD-PBE0": 0.21, "r²SCAN": 0.25, "PBEsol": 0.34}, "principal_values_in_HSE06_MHz": [-3.6, -3.33, -2.81], "axis_of_b_in_HSE06": "0.87 -0.27 0.40", "quadrupole_coupling_eQVzz/h_MHz": {"HSE06": -25.8, "DD-PBE0": -25.9, "r²SCAN": -24.5, "PBEsol": -23.7}, "η_in_HSE06": 0.59}, {"nucleus": "⁶⁹Ga", "count": 2, "place_Å": "0.00 -2.96 -0.21", "from_the_nearest_atom_with_the_most_spin_Å": 3.48, "neighbours": "4 O at 1.78 to 1.88 Å", "spin_on_each_atom": {"HSE06": 0.0, "DD-PBE0": 0.0, "r²SCAN": -0.001, "PBEsol": 0.0}, "isotropic_a_MHz": {"HSE06": -3.04, "DD-PBE0": -2.79, "r²SCAN": -9.35, "PBEsol": -17.2}, "axial_b_MHz": {"HSE06": 0.38, "DD-PBE0": 0.38, "r²SCAN": 0.34, "PBEsol": 0.12}, "principal_values_in_HSE06_MHz": [-3.51, -3.33, -2.29], "axis_of_b_in_HSE06": "-0.15 0.82 -0.56", "quadrupole_coupling_eQVzz/h_MHz": {"HSE06": 23.4, "DD-PBE0": 23.4, "r²SCAN": 22.4, "PBEsol": 21.6}, "η_in_HSE06": 0.95}, {"nucleus": "⁶⁹Ga", "count": 2, "place_Å": "-1.88 3.05 -5.25", "from_the_nearest_atom_with_the_most_spin_Å": 4.7, "neighbours": "6 O at 1.93 to 2.12 Å", "spin_on_each_atom": {"HSE06": 0.0, "DD-PBE0": 0.0, "r²SCAN": 0.0, "PBEsol": 0.0}, "isotropic_a_MHz": {"HSE06": -3.01, "DD-PBE0": -2.87, "r²SCAN": -4.36, "PBEsol": -4.11}, "axial_b_MHz": {"HSE06": 0.33, "DD-PBE0": 0.32, "r²SCAN": 0.39, "PBEsol": 0.4}, "principal_values_in_HSE06_MHz": [-3.38, -3.3, -2.36], "axis_of_b_in_HSE06": "0.04 -0.67 0.74", "quadrupole_coupling_eQVzz/h_MHz": {"HSE06": 12.8, "DD-PBE0": 12.9, "r²SCAN": 12.3, "PBEsol": 12.0}, "η_in_HSE06": 0.08}], "agreement_between_methods": {"about": "Each is against HSE06. The overlap is 1 − Σ|s − s′|/Σ(|s| + |s′|) over all atoms, and is 1 where their spins are the same. The counts and the mean are over the shells above that have a principal value of 5 MHz or more in HSE06, and the mean is of the changes' sizes, in the principal value whose axis lies nearest to that of HSE06's largest. DD-PBE0 has nearly HSE06's share of exact exchange in this host, so their agreement is little test.", "DD-PBE0": {"overlap_of_the_atoms'_spins": 0.99, "shells_with_the_same_sign_of_a": "4 of 4", "same_strongest_shell": true, "mean_change_in_the_largest_principal_value_percent": 2}, "r²SCAN": {"overlap_of_the_atoms'_spins": 0.91, "shells_with_the_same_sign_of_a": "3 of 3", "same_strongest_shell": true, "mean_change_in_the_largest_principal_value_percent": 50}, "PBEsol": {"overlap_of_the_atoms'_spins": 0.71, "shells_with_the_same_sign_of_a": "4 of 4", "same_strongest_shell": true, "mean_change_in_the_largest_principal_value_percent": 90}}, "host_crystal": {"space_group": "C2/m", "primitive_cell_Å": ["0.0000 3.0398 0.0000", "-1.3888 0.0000 5.6410", "6.1283 -1.5199 0.0022"], "supercell_matrix": [[-2, -2, -1], [-4, 1, 0], [1, -1, -2]], "nearest_image_Å": 12.6}, "run_times": ["a rough start in PBEsol or PBEsol+U, an HSE06 relaxation, and the couplings in HSE06 and then in the three other methods, in VASP (170 atoms): 6,234 s on 32 vCPUs (AMD EPYC)."]}